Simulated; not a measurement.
{"fragment": "ScBr", "formula": "ScBr", "face": "Al₃Sc(111)", "about": "Part of a network of reactions for the thermal atomic layer deposition of Al3Sc on itself. The slab was cut from the crystal at rev-vdW-DF2's lattice (a = 4.094 Å), and is 7.3 Å thick, with its lowest 50% of atoms held and Al and Sc outermost. In rev-vdW-DF2 it had the lowest surface energy of 9 endings of 5 low-index faces that aren't polar, each in its smallest cell, at chemical potentials midway between those of the film's equilibria with its two neighbouring solids. In rev-vdW-DF2's tests of this slab with Cl, CO and an adatom, a finer k-mesh than the energies' moved an energy of adsorption by up to 0.03 eV (2.3%), a wider cell (where the site was the same) by 0.04 eV (2.8%), and more held layers by 0.11 eV (7.6%), where the percentages are of those energies' mean size.", "method": "Plane-wave PAW DFT. rev-vdW-DF2 made the structures and vibrations, from starts that learned potentials proposed, and r²SCAN+rVV10, optB88-vdW and RPBE are single points on those structures. optB88-vdW is close kin to rev-vdW-DF2, so their agreement shows little, and RPBE has no dispersion, so it binds large fragments too weakly. A star marks what is adsorbed. Each fragment is alone in its cell on a clean face, where a film that grows is crowded and rough. Energies are electronic, with no zero-point energy unless they say so. The slab is Al48Sc16, with its lowest 32 atoms held, in a cell of 1.16 nm² by 25 Å, with a dipole correction. Its k-mesh is 2×2 shifted for structures and 3×3 shifted for energies, which are extrapolated from a Gaussian smearing of 0.2 eV. Each energy had a search for lower electronic states. rev-vdW-DF2's also tested for a magnet, and the other methods have spin only where it found one. Free molecules and solids were relaxed in rev-vdW-DF2 too, in cells and meshes of their own, and each method has one cutoff for them and the slab. Atoms count as bonded within 1.22 times the sum of their covalent radii plus 0.1 Å, and hollows of different stacking aren't told apart. Wavenumbers are with the slab held still, so by the reduced mass the stretch of a bond to one of its atoms is too low, by up to about half where that atom is much the lighter.", "search": "The learned potential PET-MAD relaxed 40 starts, which were made by docking it at random sites. It then tried 16 changes to the lowest. Another learned potential relaxed 48 more starts. DFT relaxed 5 of the proposed structures.", "known_errors": ["Against 9 binding energies of H, O and small molecules on Ru, Rh and Ir, derived from measurements, the mean absolute error was 0.33 eV (29% of the mean size) in rev-vdW-DF2, 0.49 (43%) in r²SCAN+rVV10, 0.33 (29%) in optB88-vdW and 0.29 (25%) in RPBE. In rev-vdW-DF2, all of them were too strong. RPBE's error is mostly that of NH₃ and two alkanes, which it binds too weakly or not at all. In rev-vdW-DF2, 7 differences between them of over 0.2 eV (0.61 on average) were 25% off, and 100% had the right sign. So rev-vdW-DF2 missed our pass mark (0.2 eV and 25%, with differences under 50% off and 85% right in sign). Trends between faces are barely tested. No measured case had a halogen, a precursor or a large ligand, or was on Mo or a compound.", "In all 26 whole reactions that were checked against tabulated enthalpies (of metal halides, carbonyls and RuO₄), all four methods put the way from the gaseous precursor to the film too far uphill, by a mean 1.6 to 1.9 eV a molecule (47% to 57% of the mean size). Their spread doesn't show this error, and how it's shared among the steps is unknown.", "A random 75 early fragments were searched again, about three times as hard and from another seed. In rev-vdW-DF2 that found a state over 0.1 eV lower (3% of a mean formation energy) in 6 of them, by at most 0.8 eV. The larger ones among them had had about 50 to 65 starts on PET-MAD, where later ones have 112."], "formation_energy_eV": {"reaction": "Sc(solid) + HBr(g) → ScBr* + 0.5 H2(g)", "rev-vdW-DF2": -2.36, "r²SCAN+rVV10": -2.56, "optB88-vdW": -2.43, "RPBE": -2.03, "range": "0.53 eV, 23% of their mean size (0.20 eV without RPBE)", "signs": "agree"}, "in_rev-vdW-DF2": {"bonded": "Sc to 3 Al and 1 Sc; Br to 1 Sc", "bonds_to_the_slab_Å": {"Sc1–Al(s)": [2.73, 2.73, 2.89], "Sc1–Sc(s)": [3.48], "Br2–Sc(s)": [2.85]}, "own_bonds_Å": {"Sc1–Br2": 2.55}, "bader_charge_e": 0.47, "bader_charges_e": {"Sc1": 1.17, "Br2": -0.7}, "work_function_eV": {"clean": 4.43, "with_it": 4.03}, "d_band_centre_of_the_bonded_atoms_when_clean_eV": 1.95, "largest_move_of_a_slab_atom_Å": 0.24, "wavenumbers_cm-1": "38 63 86 128 204 252", "poses_and_their_eV_above_it_on_the_structures_mesh": [["Sc to 3 Al and 1 Sc; Br to 1 Sc", 0.0], ["Sc to 3 Al and 1 Sc; Br to 1 Sc", 0.04], ["Sc to 3 Al", 0.19]], "structure_Å": "Sc1 0.00 0.00 1.92; Br2 2.07 -1.19 2.83; Sc(s) 2.53 -1.46 0.03; Al(s) -0.34 -1.68 -0.20; Al(s) -1.83 1.06 -0.06; Al(s) 1.28 1.13 -0.20"}, "run_times": ["a search for a fragment's poses with the learned potential PET-MAD (66 atoms): 123 s on 16 vCPUs (AMD EPYC).", "relaxations with a learned potential, and not DFT (66 atoms): 4 s on one shared H100.", "rev-vdW-DF2 relaxation of a slab, 6 runs (64 to 66 atoms): 17 to 182 s each on 16 vCPUs (AMD EPYC, Intel Xeon).", "rev-vdW-DF2 single point on a slab, with a search for lower electronic states, 3 runs (64 to 66 atoms): 14 to 168 s each on 16 vCPUs (AMD EPYC).", "r²SCAN+rVV10 single point on a slab, with a search for lower electronic states, 2 runs (64 to 66 atoms): 59 to 111 s each on 16 vCPUs (AMD EPYC).", "optB88-vdW single point on a slab, with a search for lower electronic states, 2 runs (64 to 66 atoms): 23 to 33 s each on 16 vCPUs (AMD EPYC).", "RPBE single point on a slab, with a search for lower electronic states, 2 runs (64 to 66 atoms): 12 to 34 s each on 16 vCPUs (AMD EPYC).", "rev-vdW-DF2 force constants of an adsorbate by finite differences in the DFT code (66 atoms): 111 s on 16 vCPUs (Intel Xeon)."]}